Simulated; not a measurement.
{"formula": "AgIn2", "space_group": "I4/mcm", "property": "electric field gradients and quadrupole couplings", "method": {"name": "r²SCAN", "program": "dft", "known_error": "In our tests on 74 crystals, 83 quadrupole couplings of various elements lay typically 10% from the measured ones, and within 25% four times in five, though small ones can be far off."}, "notes": ["The gradients are for atoms at rest. Vzz is the tensor's principal value of largest size. A coupling is the size of eQVzz/h, for the isotope's tabulated quadrupole moment Q (Stone, IAEA, INDC(NDS)-0833, 2021).", "Spin–orbit coupling is left out, which can move the gradients at and beside In. In our tests it moved some heavy elements' by next to nothing, and Bi's in Bi₂Se₃ by over half.", "The remaining notes are on the crystal's structure and ground state.", "A real form can lie above another if it is made at high pressure or temperature. DFT can also misrank two forms, as r²SCAN puts rutile above anatase, and hcp Co above bcc."], "caution": "Some of these results are doubtful; see the notes after them.", "structure": {"cell": {"a": 6.896, "c": 5.656}, "sites": [["Ag", "4a", 0, 0, 0.25], ["In", "8h", 0.1548, 0.6548, 0]], "relaxed_in": "r²SCAN", "starting_structure": "a measured one from the Crystallography Open Database"}, "values": {"sites": {"Ag": {"Vzz_1e21_V_per_m2": -3.18, "asymmetry": 0.0}, "In": {"Vzz_1e21_V_per_m2": 3.84, "asymmetry": 0.72, "Vzz_axis": "along c", "isotope": "115In", "quadrupole_coupling_size_MHz": 71.6, "highest_NQR_line_MHz": 11.4}}}, "ground_state": {"method": "r²SCAN", "program": "dft", "energy_above_hull_meV_per_atom": 19, "magnetic_order": "none"}, "notes_on_the_results": {"notes": ["By Löwdin's projections, In's p orbital along the axis of Vzz holds 0.61 electrons, and the two across it 0.68 each on average. These counts move charge from anions to cations, so they compare only between sites with like neighbours, and to about 0.03 electron. So small an imbalance says little about the gradient.", "At Ag, a coarser mesh of k-points may change the gradient by up to a quarter, or by 0.04 × 10²¹ V/m² where it is small.", "The remaining notes are on the crystal's structure and ground state.", "The crystal lies 19 meV per atom above another structure of this formula, one built by analogy with a form of AuIn₂, in space group Fm-3m."]}, "run_times": {"this_property": ["r²SCAN single point with electric field gradients (6 atoms, 2,916 k-points): 8 s on 16 vCPUs (AMD EPYC).", "r²SCAN single point with electric field gradients (6 atoms, 11×11×11 k-mesh): 10 s on 4 vCPUs (AMD EPYC).", "r²SCAN single point (6 atoms, 9×9×9 k-mesh): 17 s on 4 vCPUs (AMD EPYC).", "Together these used 3.9 vCPU-minutes."]}}